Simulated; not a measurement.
{"material": "amorphous Zr₀.₈Ga₀.₂O₁.₉ on monolayer MoS₂", "family": "amorphous insulators on monolayer channels", "design": {"channel": "MoS2", "host": "Zr", "guest": "Ga", "share": 0.2, "nitrogen": 0}, "what": "one periodic stack of amorphous Zr₀.₈Ga₀.₂O₁.₉ and monolayer MoS₂, with two interfaces", "formula": "Ga8Mo12Zr32H8O80S24", "method": "A stack is periodic, with one perfect trigonal prismatic sheet of 12 formula units between the two faces of a film of the insulator. The film was melted and quenched alone by the learned potential PET-MAD, with every mass set to 25 u, and four hydrogens on each face, which extra anions balance (two H₂O in an oxide). Restraints kept it within 21 Å, the anions apart, and each hydrogen on an anion near its face. That potential, with D3's dispersion, laid the sheet on the film and set the stack's height. Then r²SCAN+rVV10 relaxed its atoms for up to about eight steps at Γ, and r²SCAN at one other k-point lined up the sheet and the film's middle by the potentials at their atoms. The insulator's edges are medians over 6 cells of the glass alone, which PET-MAD quenched and r²SCAN relaxed. They are from PBE0 with 1/ε∞ of exact exchange, in one snapshot of PET-MAD's zero-point and 300 K vibrations. The sheet is cut from the 2H crystal, as r²SCAN+rVV10 relaxes that. Its edges are the free sheet's in HSE06, each moved as spin–orbit coupling moves r²SCAN's. The code is our DFT code, but for the crystal, the spin–orbit shifts and the glass's ε∞, which are VASP's.", "check_against_measurements": {"summary": "This method failed its check, against 20 barriers for holes by photoemission on MoS₂ and WS₂ of one or more layers. A change of insulator was 1.31 eV off (root mean square), where 0.5 was allowed and predicting no change gives 1.28. The values were 1.0 eV off, and the worst, one each of TiO₂ and ZnO, 2.5 eV. Three changes of channel on silica were 0.95 eV off, against 0.57. Six conduction edges by internal photoemission were from 0.4 eV too low to 1.4 eV too high. These figures are from before hydrogen was tethered to the anions in the melt. The channel's gap, which the barrier for electrons subtracts, is unchecked, as are the density, the permittivity and the bonds.", "properties": {}}, "caveats": ["The barriers rest on the dipoles of the film's faces, which the potential and the assumed amount of hydrogen set, and the standard errors leave that out. The potential feels no long-range field, and nothing keeps a film unpolarised. So a stack's barriers are for the film's middle, between faces whose own can differ by 2 eV. An insulator that is grown on a sheet may meet it quite differently, and its screening of the sheet's gap isn't included.", "A stack has a gap if r²SCAN gives it over 0.3 eV at its one k-point. The others are averaged in, and the mean is unsound if they are the majority.", "By our own rule, a cell is partly crystallised if its cations' strongest Bragg peak is over half a perfect crystal's. Glassy ones have 0.15 to 0.4 of it, and some lie between.", "The hybrid's gaps of these glasses can miss those of real films by about 2 eV either way. Silica's is 9.9 eV against a measured 8.9 (Afanas'ev and Stesmans, 2000).", "The quick quench leaves defects in some films, such as molecules of water, or silicon with under four anions."], "against_photoemission": "This very pair wasn't compared. In the check's ZrO₂ on monolayer MoS₂, the barrier for holes is 1.51 eV below one group's measured value. In the check's ZrO₂ on multilayer MoS₂, the barrier for holes is 0.23 eV above one group's measured value. Those two groups' measurements conflict by about 1.7 eV, once the calculated change with thickness is allowed for. This design may miss by another amount.", "this_stack": {"electron_barrier_ev": 1.965, "hole_barrier_ev": 1.48, "r2scan_gap_at_one_k_point_ev": 2.077}, "mean_of_all_stacks": {"electron_barrier_ev": 1.73, "hole_barrier_ev": 1.715, "percent_with_a_gap": 100.0}, "partly_crystallised": false, "strongest_bragg_peak_of_the_cations": 0.226, "closest_pair_across_without_hydrogen": {"atoms": "S–Ga", "angstrom": 2.55}, "hydrogens_on_no_anion": 0, "oxygens_with_two_or_more_hydrogens": 0, "quench_ps": 14.1, "structure_from_learned_potential": {"lattice_angstrom": [[11.0, 0.0, 0.0], [-5.5, 9.526, 0.0], [0.0, 0.0, 25.362]], "sites_fractional": [["Mo", 0.151, 0.6577, 0.0574], ["S", 0.819, 0.3247, 0.9959], ["S", 0.817, 0.3222, 0.1186], ["Mo", 0.3167, 0.9898, 0.057], ["S", 0.9847, 0.657, 0.9961], ["S", 0.9858, 0.6587, 0.1189], ["Mo", 0.1492, 0.1555, 0.0568], ["S", 0.8187, 0.8236, 0.9955], ["S", 0.8167, 0.8231, 0.118], ["Mo", 0.3172, 0.4914, 0.0566], ["S", 0.9838, 0.1569, 0.9956], ["S", 0.9837, 0.1564, 0.1183], ["Mo", 0.4832, 0.8232, 0.0562], ["S", 0.1503, 0.4917, 0.9959], ["S", 0.1515, 0.491, 0.1184], ["Mo", 0.4846, 0.3227, 0.0562], ["S", 0.1501, 0.9894, 0.9957], ["S", 0.1508, 0.9906, 0.1183], ["Mo", 0.6515, 0.657, 0.0562], ["S", 0.3161, 0.3231, 0.9961], ["S", 0.3178, 0.3241, 0.1176], ["Mo", 0.8177, 0.9899, 0.0567], ["S", 0.4843, 0.6567, 0.995], ["S", 0.4847, 0.6577, 0.1176], ["Mo", 0.6502, 0.1572, 0.0564], ["S", 0.3161, 0.8234, 0.9955], ["S", 0.3184, 0.8246, 0.1182], ["Mo", 0.8199, 0.4908, 0.0579], ["S", 0.4824, 0.1554, 0.9956], ["S", 0.484, 0.1573, 0.1179], ["Mo", 0.9844, 0.8234, 0.0572], ["S", 0.6562, 0.4902, 0.9964], ["S", 0.6493, 0.4898, 0.1175], ["Mo", 0.9848, 0.3237, 0.0571], ["S", 0.6513, 0.991, 0.9955], ["S", 0.6497, 0.9904, 0.1168], ["O", 0.6934, 0.9772, 0.2287], ["Ga", 0.3328, 0.3922, 0.8884], ["O", 0.203, 0.6902, 0.4717], ["O", 0.3547, 0.8387, 0.5761], ["O", 0.6101, 0.8757, 0.5543], ["O", 0.9632, 0.9619, 0.7143], ["O", 0.1023, 0.346, 0.4709], ["O", 0.6601, 0.6887, 0.8114], ["O", 0.243, 0.7314, 0.3511], ["O", 0.0563, 0.2322, 0.7742], ["Zr", 0.27, 0.5521, 0.4693], ["O", 0.2059, 0.1493, 0.5714], ["Ga", 0.7613, 0.6666, 0.7619], ["O", 0.7757, 0.7813, 0.3538], ["Zr", 0.5124, 0.4943, 0.533], ["O", 0.1443, 0.3301, 0.8871], ["O", 0.9208, 0.3576, 0.8075], ["O", 0.2197, 0.0205, 0.4715], ["O", 0.7219, 0.0103, 0.7419], ["Ga", 0.2071, 0.2835, 0.7284], ["O", 0.2047, 0.2994, 0.3197], ["O", 0.8444, 0.7412, 0.5578], ["O", 0.5626, 0.6154, 0.6065], ["Zr", 0.1762, 0.1789, 0.4934], ["Zr", 0.8967, 0.2631, 0.505], ["O", 0.3613, 0.5752, 0.5394], ["O", 0.7043, 0.7045, 0.6959], ["Zr", 0.4515, 0.7168, 0.5998], ["Zr", 0.7388, 0.4897, 0.4351], ["O", 0.2853, 0.6412, 0.65], ["Zr", 0.5144, 0.7314, 0.8266], ["O", 0.2919, 0.21, 0.8557], ["O", 0.8603, 0.9635, 0.6098], ["O", 0.2206, 0.9539, 0.8039], ["O", 0.5857, 0.9043, 0.6498], ["O", 0.4153, 0.9731, 0.4189], ["O", 0.8951, 0.4445, 0.4976], ["O", 0.1469, 0.6118, 0.7984], ["O", 0.964, 0.7011, 0.3012], ["O", 0.4566, 0.7875, 0.7606], ["O", 0.9372, 0.0653, 0.3354], ["O", 0.5263, 0.3408, 0.8001], ["Zr", 0.7509, 0.6125, 0.2926], ["O", 0.6281, 0.6913, 0.4958], ["Zr", 0.791, 0.8752, 0.5318], ["O", 0.0309, 0.5718, 0.6048], ["O", 0.7118, 0.2362, 0.7044], ["Zr", 0.9032, 0.3715, 0.635], ["O", 0.4928, 0.3335, 0.6903], ["Zr", 0.9626, 0.936, 0.3854], ["O", 0.2562, 0.1433, 0.7394], ["O", 0.728, 0.1373, 0.3128], ["Ga", 0.6067, 0.3066, 0.7392], ["O", 0.2086, 0.2588, 0.6578], ["O", 0.2649, 0.4699, 0.7493], ["O", 0.7792, 0.478, 0.616], ["O", 0.5812, 0.8557, 0.3571], ["Zr", 0.2647, 0.6612, 0.7289], ["Zr", 0.1315, 0.416, 0.8206], ["O", 0.7598, 0.5268, 0.226], ["O", 0.4568, 0.0664, 0.5206], ["O", 0.5734, 0.8959, 0.8729], ["Ga", 0.4079, 0.8171, 0.3825], ["O", 0.1238, 0.9017, 0.3722], ["O", 0.6554, 0.274, 0.4226], ["Zr", 0.7805, 0.9147, 0.6831], ["Zr", 0.6353, 0.7405, 0.4178], ["O", 0.3306, 0.8667, 0.6986], ["Zr", 0.7928, 0.2924, 0.3604], ["O", 0.6983, 0.092, 0.4955], ["Zr", 0.8745, 0.2199, 0.7451], ["O", 0.6108, 0.2156, 0.8835], ["Zr", 0.6341, 0.506, 0.6512], ["O", 0.9683, 0.1004, 0.5241], ["O", 0.0241, 0.3281, 0.5793], ["O", 0.444, 0.7214, 0.436], ["O", 0.9235, 0.6622, 0.4275], ["O", 0.1018, 0.7941, 0.5551], ["O", 0.7477, 0.5022, 0.7281], ["O", 0.9222, 0.1884, 0.6694], ["O", 0.349, 0.555, 0.8513], ["O", 0.828, 0.8962, 0.4482], ["Ga", 0.5658, 0.1109, 0.4596], ["O", 0.7627, 0.222, 0.5829], ["Zr", 0.1844, 0.7728, 0.6301], ["O", 0.9778, 0.431, 0.7106], ["Zr", 0.2623, 0.873, 0.5074], ["Zr", 0.5328, 0.0038, 0.7093], ["Zr", 0.4073, 0.3935, 0.359], ["O", 0.4853, 0.3563, 0.5927], ["O", 0.1004, 0.135, 0.417], ["O", 0.8167, 0.5281, 0.833], ["Zr", 0.6383, 0.4012, 0.8666], ["O", 0.8758, 0.2224, 0.4175], ["Zr", 0.0355, 0.1631, 0.6073], ["O", 0.5137, 0.458, 0.9024], ["Zr", 0.7389, 0.9546, 0.3031], ["Ga", 0.3626, 0.15, 0.7987], ["O", 0.7771, 0.4736, 0.3517], ["Zr", 0.0738, 0.2949, 0.3844], ["Zr", 0.0391, 0.656, 0.3609], ["O", 0.7465, 0.7883, 0.2573], ["O", 0.5379, 0.4931, 0.3037], ["O", 0.3562, 0.3599, 0.4863], ["O", 0.3881, 0.2106, 0.3736], ["Zr", 0.582, 0.0436, 0.576], ["Zr", 0.8999, 0.5959, 0.5501], ["O", 0.4837, 0.094, 0.6381], ["O", 0.9507, 0.7503, 0.7729], ["O", 0.5837, 0.532, 0.4103], ["Ga", 0.2865, 0.0387, 0.4007], ["O", 0.2793, 0.4612, 0.3965], ["O", 0.4947, 0.1139, 0.7654], ["O", 0.181, 0.9571, 0.6508], ["Zr", 0.9478, 0.5535, 0.7705], ["O", 0.6868, 0.4862, 0.5115], ["O", 0.0061, 0.4373, 0.3555], ["O", 0.0869, 0.702, 0.7061], ["Zr", 0.1096, 0.9119, 0.729], ["Zr", 0.3467, 0.1791, 0.6358], ["H", 0.6824, 0.0579, 0.2244], ["H", 0.7311, 0.7942, 0.2203], ["H", 0.8464, 0.5544, 0.2078], ["H", 0.168, 0.2174, 0.2977], ["H", 0.6076, 0.1284, 0.8769], ["H", 0.2222, 0.8867, 0.8276], ["H", 0.1921, 0.1487, 0.86], ["H", 0.6009, 0.9177, 0.9092]]}, "structure_after_r2scan": {"lattice_angstrom": [[11.0, 0.0, 0.0], [-5.5, 9.526, 0.0], [0.0, 0.0, 25.362]], "sites_fractional": [["Mo", 0.133, 0.6648, 0.0553], ["S", 0.8014, 0.3318, 0.9945], ["S", 0.7996, 0.3309, 0.1176], ["Mo", 0.299, 0.9984, 0.0552], ["S", 0.9661, 0.6645, 0.9939], ["S", 0.967, 0.6656, 0.117], ["Mo", 0.1308, 0.1636, 0.0544], ["S", 0.7994, 0.8318, 0.9934], ["S", 0.7982, 0.8306, 0.1167], ["Mo", 0.2994, 0.4995, 0.0546], ["S", 0.9639, 0.1641, 0.9935], ["S", 0.9663, 0.1636, 0.1171], ["Mo", 0.4655, 0.8314, 0.055], ["S", 0.1312, 0.4979, 0.9935], ["S", 0.134, 0.4986, 0.117], ["Mo", 0.4673, 0.3315, 0.054], ["S", 0.1318, 0.9968, 0.9932], ["S", 0.1321, 0.9986, 0.1166], ["Mo", 0.6325, 0.6643, 0.0546], ["S", 0.2989, 0.3318, 0.9933], ["S", 0.2996, 0.3314, 0.1153], ["Mo", 0.7992, 0.9982, 0.0555], ["S", 0.4661, 0.6657, 0.9934], ["S", 0.4661, 0.6648, 0.1165], ["Mo", 0.6323, 0.1657, 0.0554], ["S", 0.2988, 0.8315, 0.9934], ["S", 0.2996, 0.8319, 0.1168], ["Mo", 0.8005, 0.498, 0.0559], ["S", 0.4653, 0.1629, 0.9934], ["S", 0.4655, 0.1659, 0.1167], ["Mo", 0.9655, 0.8312, 0.0552], ["S", 0.6376, 0.499, 0.9936], ["S", 0.6313, 0.4972, 0.1162], ["Mo", 0.9666, 0.3308, 0.0558], ["S", 0.633, 0.0001, 0.9943], ["S", 0.6315, 0.9981, 0.1164], ["O", 0.7524, 0.0047, 0.225], ["Ga", 0.3079, 0.3738, 0.8939], ["O", 0.2068, 0.6866, 0.4736], ["O", 0.3621, 0.8352, 0.5773], ["O", 0.6117, 0.8692, 0.5531], ["O", 0.968, 0.9667, 0.7085], ["O", 0.1087, 0.3435, 0.4699], ["O", 0.6521, 0.6382, 0.8158], ["O", 0.2473, 0.7221, 0.3521], ["O", 0.0423, 0.2241, 0.7715], ["Zr", 0.2756, 0.5506, 0.4688], ["O", 0.2101, 0.1479, 0.5711], ["Ga", 0.7587, 0.6673, 0.7589], ["O", 0.7846, 0.7773, 0.3532], ["Zr", 0.5204, 0.4937, 0.5306], ["O", 0.119, 0.2895, 0.8833], ["O", 0.912, 0.3545, 0.806], ["O", 0.2238, 0.0149, 0.4721], ["O", 0.7161, 0.0134, 0.7385], ["Ga", 0.2007, 0.2711, 0.7308], ["O", 0.2136, 0.2938, 0.3202], ["O", 0.8601, 0.7484, 0.5528], ["O", 0.574, 0.617, 0.6039], ["Zr", 0.1812, 0.176, 0.4926], ["Zr", 0.9028, 0.2604, 0.5041], ["O", 0.3662, 0.57, 0.5389], ["O", 0.6999, 0.7075, 0.6957], ["Zr", 0.4547, 0.7116, 0.5996], ["Zr", 0.7483, 0.4846, 0.4359], ["O", 0.2985, 0.6408, 0.6541], ["Zr", 0.5051, 0.6777, 0.8446], ["O", 0.3084, 0.2001, 0.8679], ["O", 0.8588, 0.9623, 0.608], ["O", 0.2241, 0.9468, 0.8069], ["O", 0.5882, 0.9062, 0.648], ["O", 0.4221, 0.9667, 0.418], ["O", 0.9006, 0.4416, 0.4976], ["O", 0.1465, 0.606, 0.7947], ["O", 0.9688, 0.6967, 0.301], ["O", 0.466, 0.7425, 0.776], ["O", 0.9448, 0.0628, 0.3352], ["O", 0.5195, 0.3399, 0.8], ["Zr", 0.7555, 0.6079, 0.2928], ["O", 0.6337, 0.6908, 0.4944], ["Zr", 0.7956, 0.8751, 0.5299], ["O", 0.0407, 0.5705, 0.6045], ["O", 0.7097, 0.243, 0.7019], ["Zr", 0.9066, 0.3708, 0.6329], ["O", 0.489, 0.329, 0.689], ["Zr", 0.9702, 0.9324, 0.3851], ["O", 0.2476, 0.1379, 0.7492], ["O", 0.7273, 0.1283, 0.3128], ["Ga", 0.6025, 0.3081, 0.7399], ["O", 0.2075, 0.2462, 0.6599], ["O", 0.265, 0.4534, 0.755], ["O", 0.7878, 0.4847, 0.6149], ["O", 0.588, 0.8492, 0.3546], ["Zr", 0.2924, 0.6545, 0.7364], ["Zr", 0.1144, 0.3995, 0.8221], ["O", 0.7629, 0.5223, 0.2257], ["O", 0.4627, 0.0615, 0.5194], ["O", 0.5972, 0.8482, 0.8859], ["Ga", 0.4162, 0.8126, 0.3806], ["O", 0.1297, 0.8953, 0.3724], ["O", 0.6633, 0.2689, 0.4229], ["Zr", 0.7801, 0.9187, 0.6818], ["Zr", 0.642, 0.7363, 0.4162], ["O", 0.3439, 0.8555, 0.7081], ["Zr", 0.7975, 0.2858, 0.3597], ["O", 0.7048, 0.0857, 0.4947], ["Zr", 0.8686, 0.2231, 0.7429], ["O", 0.6317, 0.2854, 0.8951], ["Zr", 0.6365, 0.5033, 0.65], ["O", 0.9738, 0.0992, 0.5234], ["O", 0.0291, 0.3249, 0.5783], ["O", 0.4498, 0.7169, 0.4348], ["O", 0.9326, 0.6571, 0.4274], ["O", 0.1125, 0.7965, 0.5596], ["O", 0.7441, 0.502, 0.7262], ["O", 0.9194, 0.187, 0.6672], ["O", 0.3043, 0.5394, 0.8613], ["O", 0.8334, 0.8944, 0.4464], ["Ga", 0.572, 0.1037, 0.4584], ["O", 0.7655, 0.2203, 0.5811], ["Zr", 0.1922, 0.7673, 0.635], ["O", 0.9763, 0.4312, 0.7084], ["Zr", 0.2669, 0.8694, 0.5097], ["Zr", 0.5375, 0.0165, 0.7047], ["Zr", 0.4138, 0.3863, 0.3614], ["O", 0.4931, 0.3571, 0.5912], ["O", 0.1073, 0.1308, 0.4166], ["O", 0.8277, 0.5333, 0.83], ["Zr", 0.641, 0.4516, 0.8597], ["O", 0.8819, 0.2182, 0.4167], ["Zr", 0.0367, 0.1591, 0.6075], ["O", 0.4979, 0.4977, 0.8951], ["Zr", 0.7515, 0.9549, 0.3012], ["Ga", 0.3652, 0.1449, 0.804], ["O", 0.7843, 0.4688, 0.3521], ["Zr", 0.0814, 0.2924, 0.3833], ["Zr", 0.0441, 0.65, 0.3603], ["O", 0.743, 0.7793, 0.2568], ["O", 0.5446, 0.4864, 0.306], ["O", 0.3632, 0.3549, 0.4846], ["O", 0.395, 0.2035, 0.3753], ["Zr", 0.5884, 0.0378, 0.5742], ["Zr", 0.9117, 0.5997, 0.5497], ["O", 0.4871, 0.0912, 0.6358], ["O", 0.9463, 0.7558, 0.7715], ["O", 0.5915, 0.5272, 0.4119], ["Ga", 0.2921, 0.0307, 0.4014], ["O", 0.2858, 0.4572, 0.3961], ["O", 0.497, 0.1161, 0.7656], ["O", 0.2025, 0.9622, 0.655], ["Zr", 0.9539, 0.5611, 0.7668], ["O", 0.6982, 0.4906, 0.5116], ["O", 0.011, 0.4305, 0.3541], ["O", 0.0805, 0.7099, 0.704], ["Zr", 0.1109, 0.9155, 0.7305], ["Zr", 0.3508, 0.1786, 0.6331], ["H", 0.7428, 0.0863, 0.2204], ["H", 0.7371, 0.7891, 0.2192], ["H", 0.8508, 0.5494, 0.2085], ["H", 0.1764, 0.2128, 0.2975], ["H", 0.6967, 0.2516, 0.8906], ["H", 0.2371, 0.8761, 0.824], ["H", 0.2123, 0.128, 0.8748], ["H", 0.5997, 0.9177, 0.9094]]}, "definitions": "The barrier for holes is the channel's valence edge less the insulator's, and that for electrons is the insulator's conduction edge less the channel's. By our own rule, the glass's valence edge passes over one filled level for every 20 anions, which in oxides usually puts it 0.2 to 0.7 eV under the highest, and with nitrogen can put it further. Its conduction edge passes over up to as many empty levels that are spread over fewer than ten atoms.", "run_times": ["r²SCAN and HSE06 on the channel in our DFT code, 2 runs (3 to 12 atoms): 8 to 30 s each on 16 vCPUs (AMD EPYC, Intel Xeon).", "melt, quench and vibrations of the glass with PET-MAD, 6 runs (116 atoms): 1,118 to 2,377 s each on 4 vCPUs (AMD EPYC, Intel Xeon).", "r²SCAN relaxation of the glass in our DFT code, 6 runs (116 atoms): 289 to 874 s each on 16 vCPUs (AMD EPYC, Intel Xeon).", "levels of the glass in our DFT code, once with HSE06 and twice with dielectric-dependent PBE0, 6 runs (116 atoms): 383 to 644 s each on 16 vCPUs (AMD EPYC, Intel Xeon).", "melt and quench of the film with PET-MAD, 16 runs (128 atoms): 2,256 to 2,701 s each on 4 vCPUs (AMD EPYC).", "relaxation of the sheet on the film with PET-MAD and D3, 16 runs (164 atoms): 298 to 764 s each on 4 vCPUs (AMD EPYC).", "r²SCAN+rVV10 relaxation of the stack in our DFT code, 16 runs (164 atoms): 52 to 127 s each on 16 vCPUs (AMD EPYC)."]}